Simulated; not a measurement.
{"formula": "K2Np2VS6", "space_group": "C2/m", "property": "Mössbauer parameters", "of": {"nucleus": "237Np"}, "method": {"name": "r²SCAN+rVV10", "program": "dft", "known_error": "In our tests its isomer shifts missed 6 measured ones by 6 mm/s on average, of a range of 92."}, "notes": ["The parameters are for atoms at rest. They are calculated with harder PAW data than usual. Velocities are for the γ ray of 59.54 keV. The coupling is eQVzz, for the ground level's tabulated quadrupole moment Q of +3886 mb (Stone, IAEA, INDC(NDS)-0833, 2021).", "The isomer shift is against NpAl₂, from the density at the nucleus by a straight line that is fitted to the measured shifts of 6 sites. So few sites, of which only one is in a metal, make the known error itself unsure. The one of Np(VI) was missed by 16 mm/s when it was left out of the fit. We haven't compared this nucleus's calculated couplings with measured ones.", "Spin–orbit coupling is left out, which can move the gradients at and beside Np. In our tests it moved some heavy elements' by next to nothing, and Bi's in Bi₂Se₃ by over half.", "The gradients are those of the magnetic state, whose order, uneven filling of the orbitals or slight distortion can give a site a gradient or an asymmetry that the structure's symmetry forbids.", "The remaining notes are on the crystal's structure and ground state.", "A partly filled 5f shell has several states in r²SCAN, and a calculation can end in one that is up to 0.1 eV per atom above the lowest, with another gap and another ranking of the magnetic orders.", "The ground state's moments on neptunium are the spins alone, without the orbital moments that spin–orbit coupling brings. The real moments on neptunium, and their order, may be quite different, or they may vanish.", "r²SCAN puts the filled 5f levels of neptunium too high and the empty ones too low, so the real gap may be much wider than r²SCAN's.", "r²SCAN+rVV10 can choose the wrong magnetic order, or give one to a crystal that really has none."], "caution": "The crystal's structure or ground state is in some doubt; see the notes after the results.", "values": {"sites": {"Np": {"isomer_shift_mm_per_s": -2, "quadrupole_coupling_mm_per_s": null}}}, "structure": {"cell": {"a": 6.729, "b": 11.522, "c": 7.758, "beta": 106.84}, "sites": [["K", "4g", 0, 0.1686, 0], ["Np", "4h", 0, 0.3335, 0.5], ["V", "2c", 0, 0, 0.5], ["S", "4i", 0.2486, 0, 0.3063], ["S", "8j", 0.2248, 0.1588, 0.6953]], "relaxed_in": "r²SCAN+rVV10", "starting_structure": "a calculated one from the Alexandria database"}, "ground_state": {"method": "r²SCAN+rVV10", "program": "dft", "energy_above_hull_meV_per_atom": 46, "magnetic_order": "ferromagnetic", "kind_of_order_is_decided_in_this_method": false}, "notes_on_the_results": {"notes": ["At Np the calculation gives a quadrupole coupling eQVzz of +26.15 mm/s, from Vzz = +13.4 at 61° to its shortest bond (to S) and η = 0.10, with Vzz in 10²¹ V/m².", "No quadrupole coupling is given as a value, since the f shell may be partly filled, and this calculation can't be relied on for which of its orbitals are filled.", "No hyperfine field is given, since at Np it usually comes mostly from the 5f electrons' orbital moment, which needs spin–orbit coupling.", "The remaining notes are on the crystal's structure and ground state.", "The magnetic order is undecided, since the lowest states are too close to rank with confidence."]}, "run_times": {"this_property": ["r²SCAN+rVV10 single point with electric field gradients (11 atoms, 192 k-points, spin-polarised, 800 eV cutoff): 2.5 min on 16 vCPUs (Intel Xeon)."]}}